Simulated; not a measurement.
{"formula": "Y3Rh9B2As", "space_group": "P-3m1", "property": "optical response and colour of a metal", "method": {"name": "r²SCAN", "program": "dft", "known_error": "In our tests on 21 metals, its reflectance near 633 nm missed the measured one by 4 percentage points in the median, but by 19 to 28 in copper, TiN and AuAl₂, and in an earlier test by 38 in VN."}, "notes": ["The spectrum is that of independent particles, without local fields or spin–orbit coupling. The free electrons' damping isn't calculated, but taken as 0.1 eV. The transitions between bands are smeared by 0.1 eV, and their lifetimes, which would smooth peaks and dips, are left out.", "A reflectance is a flat surface's at normal incidence, and the colour is that of its mirror reflection in daylight. They and ε are means over polarisations. The film is free-standing and has that mean ε, and the sunlight is AM1.5G. The sphere is far smaller than the wavelength, and a value for a range is a mean over photon energy.", "The lowest plasmon is taken as the first energy at which ε₁ rises through zero with an ε₂ under 2, or under 5 if that zero is sharp. The strongest peak of energy loss can lie far higher. Over 8 eV ε₁ often grazes zero, so the plasmon can be many eV wide, and another zero could have counted. Its energy hasn't been tested against measurement."], "structure": {"cell": {"a": 6.061, "c": 7.442}, "sites": [["Y", "1a", 0, 0, 0], ["Y", "2d", "1/3", "2/3", 0.3309], ["Rh", "3e", 0.5, 0, 0], ["Rh", "6i", 0.1776, 0.8224, 0.6826], ["B", "2d", "1/3", "2/3", 0.8553], ["As", "1b", 0, 0, 0.5]], "relaxed_in": "r²SCAN", "starting_structure": "a calculated one from the Alexandria database"}, "values": {"unscreened_plasma_energy_of_free_electrons_eV": 2.41, "least_unscreened_plasma_energy_over_polarisations_eV": 2.3, "polarisation_of_plasmon_and_onset": "none, as they are those of the mean ε", "lowest_plasmon_eV": 13.0, "interband_onset_eV": null, "reflectance_percent": {"450 nm": 49, "550 nm": 57, "633 nm": 59, "650 nm": 59}, "permittivity_at_633_nm": {"ε1": 1.2, "ε2": 29}, "interband_ε2": {"0.5 eV": 6.3, "0.75 eV": 7.7, "1 eV": 21, "1.25 eV": 32, "1.5 eV": 39, "2 eV": 27, "3 eV": 14, "5 eV": 8.2}, "colour_CIELAB": {"L*": 80, "a*": -1, "b*": 6, "C*": 6}, "sunlight_absorbed_by_an_opaque_piece_percent": 45, "daylight_through_a_10_nm_film_percent": 19, "width_of_hyperbolic_range_eV": 0.0, "absorption_of_a_small_sphere_in_water_um2_per_um3": {"400 to 700 nm": 14, "700 to 1350 nm": 2.7}, "mean_interband_ε2_from_800_to_2500_nm": 22}, "ground_state": {"method": "r²SCAN", "program": "dft", "energy_above_hull_meV_per_atom": 84, "magnetic_order": "none"}, "notes_on_the_results": {"notes": ["The free electrons' plasma energy is 2.41 eV (2.5 across c and 2.3 along c). The mean ε₁ first rises through zero at 0.46 eV, but with an ε₂ of 12 that is too damped to count as a plasmon. The lowest zero that is sharp, or has little loss, is the plasmon at 13.00 eV.", "Up to 8 eV, the mean ε₂ of the transitions between bands has a local peak of 39 at 1.5 eV. It is already over 1 at 0.3 eV, the lowest energy that is looked at, so no onset is given. A clear window, in which it stays under 1 just above the plasmon, is looked for only where the plasmon lies under 5 eV.", "The absorption of a small sphere of it in water has no strong, clear peak between 0.5 and 5 eV, but rises to 59 μm² per μm³ by 5 eV. The sphere's plasmon needs ε₁ near −3.5 and a small ε₂.", "From 4.43 eV to 4.61 eV, ε₁ is negative for one polarisation and positive for another, and that is the widest of several such stretches. But to count as hyperbolic it has to be larger in size than ε₂ in both, and no such range is 0.05 eV wide. Within that stretch it comes nearest at 4.53 eV, where ε is 0.47 + 9.9i across c and −0.50 + 10i along c."]}, "run_times": {"this_property": ["r²SCAN single point with independent-particle optics (15 atoms, 288 k-points, 236 bands, k·p interpolation between the k-points): 2.8 min on 4 vCPUs (AMD EPYC)."]}}